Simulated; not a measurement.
{"formula": "Tl6SI4", "space_group": "P4/mnc", "property": "infrared spectrum", "method": {"name": "r²SCAN+rVV10, from the harmonic vibrations at Γ and the Born charges, with the response to a field in r²SCAN", "program": "dft", "known_error": "In our tests of r²SCAN on 200 measured infrared and Raman lines of 41 crystals, half of the frequencies were within 1.6% and nine in ten within 7%, soft ones worst, but no intensity was compared with a measurement."}, "notes": ["By symmetry, the optical modes are 4A1g + 4B1g + 3B2g + 7Eg, seen in Raman spectra alone; 4A2u + 10Eu, seen in infrared spectra alone; and 4A1u + 5A2g + 3B1u + 2B2u, seen in neither.", "The lines are at their harmonic, transverse frequencies. Stability away from Γ wasn't calculated. Intensities are areas, averaged over directions and for a mole of the formula as it's written. A relative one has the largest as 100, and is null where symmetry forbids the line. Brackets give the direction of the field that is absorbed. Only the main shares of the kinetic energy are given.", "The values leave out spin–orbit coupling.", "The remaining notes are on the crystal's structure and ground state.", "Without spin–orbit coupling, the gap in r²SCAN+rVV10 of a halide of Tl or Pb is typically about 10% too narrow.", "With spin–orbit coupling a gap in r²SCAN+rVV10 is usually too narrow, so it needn't be nearer the real one than the gap without."], "caution": "Some of these results are doubtful; see the notes after them.", "values": {"infrared_active_lines": 14, "strongest_line_cm-1": 160, "its_intensity_km_per_mol": 544, "total_intensity_km_per_mol": 1935, "highest_polar_longitudinal_frequency_cm-1": 203, "lines": [{"frequency_cm-1": 13, "symmetry": "Eg", "relative_intensity": null, "raman_active": true, "kinetic_energy": "Tl 57%, I 43%"}, {"frequency_cm-1": 18, "symmetry": "Eu (⊥ c)", "relative_intensity": 0, "raman_active": false, "kinetic_energy": "Tl 55%, I 45%"}, {"frequency_cm-1": 28, "symmetry": "A1g", "relative_intensity": null, "raman_active": true, "kinetic_energy": "Tl 79%, I 21%"}, {"frequency_cm-1": 28, "symmetry": "B1g", "relative_intensity": null, "raman_active": true, "kinetic_energy": "Tl 61%, I 39%"}, {"frequency_cm-1": 31, "symmetry": "Eu (⊥ c)", "relative_intensity": 0, "raman_active": false, "kinetic_energy": "Tl 96%"}, {"frequency_cm-1": 31, "symmetry": "Eg", "relative_intensity": null, "raman_active": true, "kinetic_energy": "Tl 63%, I 37%"}, {"frequency_cm-1": 32, "symmetry": "A1u", "relative_intensity": null, "raman_active": false, "kinetic_energy": "Tl 96%"}, {"frequency_cm-1": 34, "symmetry": "B2u", "relative_intensity": null, "raman_active": false, "kinetic_energy": "Tl 80%, I 20%"}, {"frequency_cm-1": 35, "symmetry": "Eu (⊥ c)", "relative_intensity": 4, "raman_active": false, "kinetic_energy": "Tl 91%"}, {"frequency_cm-1": 37, "symmetry": "A2u (∥ c)", "relative_intensity": 0, "raman_active": false, "kinetic_energy": "Tl 88%"}, {"frequency_cm-1": 37, "symmetry": "Eg", "relative_intensity": null, "raman_active": true, "kinetic_energy": "Tl 99%"}, {"frequency_cm-1": 40, "symmetry": "A2g", "relative_intensity": null, "raman_active": false, "kinetic_energy": "Tl 96%"}, {"frequency_cm-1": 40, "symmetry": "Eu (⊥ c)", "relative_intensity": 0, "raman_active": false, "kinetic_energy": "Tl 100%"}, {"frequency_cm-1": 40, "symmetry": "B1u", "relative_intensity": null, "raman_active": false, "kinetic_energy": "Tl 98%"}, {"frequency_cm-1": 41, "symmetry": "B2g", "relative_intensity": null, "raman_active": true, "kinetic_energy": "Tl 96%"}, {"frequency_cm-1": 45, "symmetry": "B1g", "relative_intensity": null, "raman_active": true, "kinetic_energy": "Tl 95%"}, {"frequency_cm-1": 45, "symmetry": "A2g", "relative_intensity": null, "raman_active": false, "kinetic_energy": "Tl 77%, I 23%"}, {"frequency_cm-1": 50, "symmetry": "Eg", "relative_intensity": null, "raman_active": true, "kinetic_energy": "Tl 78%, I 22%"}, {"frequency_cm-1": 50, "symmetry": "A1g", "relative_intensity": null, "raman_active": true, "kinetic_energy": "Tl 100%"}, {"frequency_cm-1": 52, "symmetry": "Eu (⊥ c)", "relative_intensity": 12, "raman_active": false, "kinetic_energy": "Tl 81%, I 18%"}, {"frequency_cm-1": 57, "symmetry": "Eg", "relative_intensity": null, "raman_active": true, "kinetic_energy": "I 58%, Tl 42%"}, {"frequency_cm-1": 57, "symmetry": "Eu (⊥ c)", "relative_intensity": 5, "raman_active": false, "kinetic_energy": "I 53%, Tl 47%"}, {"frequency_cm-1": 57, "symmetry": "B2g", "relative_intensity": null, "raman_active": true, "kinetic_energy": "Tl 92%"}, {"frequency_cm-1": 59, "symmetry": "A2u (∥ c)", "relative_intensity": 26, "raman_active": false, "kinetic_energy": "I 69%, Tl 31%"}, {"frequency_cm-1": 59, "symmetry": "B1u", "relative_intensity": null, "raman_active": false, "kinetic_energy": "I 99%"}, {"frequency_cm-1": 59, "symmetry": "A1u", "relative_intensity": null, "raman_active": false, "kinetic_energy": "Tl 91%"}, {"frequency_cm-1": 60, "symmetry": "B1g", "relative_intensity": null, "raman_active": true, "kinetic_energy": "I 67%, Tl 33%"}, {"frequency_cm-1": 64, "symmetry": "Eu (⊥ c)", "relative_intensity": 56, "raman_active": false, "kinetic_energy": "I 52%, Tl 48%"}, {"frequency_cm-1": 65, "symmetry": "Eg", "relative_intensity": null, "raman_active": true, "kinetic_energy": "Tl 51%, I 49%"}, {"frequency_cm-1": 66, "symmetry": "A2g", "relative_intensity": null, "raman_active": false, "kinetic_energy": "Tl 79%, I 21%"}, {"frequency_cm-1": 68, "symmetry": "B2u", "relative_intensity": null, "raman_active": false, "kinetic_energy": "I 80%, Tl 20%"}, {"frequency_cm-1": 68, "symmetry": "A1g", "relative_intensity": null, "raman_active": true, "kinetic_energy": "I 62%, Tl 38%"}, {"frequency_cm-1": 73, "symmetry": "A1g", "relative_intensity": null, "raman_active": true, "kinetic_energy": "Tl 83%, I 17%"}, {"frequency_cm-1": 74, "symmetry": "Eg", "relative_intensity": null, "raman_active": true, "kinetic_energy": "I 92%"}, {"frequency_cm-1": 75, "symmetry": "A1u", "relative_intensity": null, "raman_active": false, "kinetic_energy": "I 91%"}, {"frequency_cm-1": 75, "symmetry": "B1g", "relative_intensity": null, "raman_active": true, "kinetic_energy": "I 90%"}, {"frequency_cm-1": 75, "symmetry": "Eu (⊥ c)", "relative_intensity": 29, "raman_active": false, "kinetic_energy": "I 89%"}, {"frequency_cm-1": 75, "symmetry": "A2u (∥ c)", "relative_intensity": 23, "raman_active": false, "kinetic_energy": "I 90%"}, {"frequency_cm-1": 77, "symmetry": "A2g", "relative_intensity": null, "raman_active": false, "kinetic_energy": "I 55%, Tl 45%"}, {"frequency_cm-1": 78, "symmetry": "B1u", "relative_intensity": null, "raman_active": false, "kinetic_energy": "I 99%"}, {"frequency_cm-1": 82, "symmetry": "B2g", "relative_intensity": null, "raman_active": true, "kinetic_energy": "I 88%"}, {"frequency_cm-1": 88, "symmetry": "A2g", "relative_intensity": null, "raman_active": false, "kinetic_energy": "I 98%"}, {"frequency_cm-1": 160, "symmetry": "Eu (⊥ c)", "relative_intensity": 100, "raman_active": false, "kinetic_energy": "S 94%"}, {"frequency_cm-1": 162, "symmetry": "Eu (⊥ c)", "relative_intensity": 8, "raman_active": false, "kinetic_energy": "S 97%"}, {"frequency_cm-1": 175, "symmetry": "A2u (∥ c)", "relative_intensity": 91, "raman_active": false, "kinetic_energy": "S 94%"}, {"frequency_cm-1": 179, "symmetry": "A1u", "relative_intensity": null, "raman_active": false, "kinetic_energy": "S 95%"}]}, "structure": {"cell": {"a": 9.123, "c": 9.635}, "sites": [["Tl", "4e", 0, 0, 0.2999], ["Tl", "8h", 0.1086, 0.3106, 0], ["S", "2a", 0, 0, 0], ["I", "8g", 0.1623, 0.6623, 0.25]], "relaxed_in": "r²SCAN+rVV10", "starting_structure": "a measured one from the Crystallography Open Database"}, "ground_state": {"method": "r²SCAN+rVV10", "program": "dft", "energy_above_hull_meV_per_atom": 0, "magnetic_order": "none"}, "notes_on_the_results": {"notes": ["The second strongest line, at 175 cm⁻¹, is 91% as strong as the strongest, so a small error could make them change places.", "The Born charges, as means over directions and each element's atoms, are 2.00 for Tl, −3.53 for S and −2.11 for I. A line's dipole needn't follow from the mean Born charges, since their principal values run from −2.90 to −1.66 for I.", "The lowest vibration at Γ, at 13 cm⁻¹, is too near zero to tell whether the crystal would distort.", "The remaining notes are on the crystal's structure and ground state.", "The ground state's band edges weren't searched for again with spin–orbit coupling, so its gap with that may be too wide."]}, "run_times": {"this_property": ["r²SCAN+rVV10 finite-difference Γ-point phonons with their ground state (22 atoms, 3×3×3 k-mesh): 2.5 min on 16 vCPUs (AMD EPYC).", "r²SCAN DFPT permittivity and Born charges with their ground state (22 atoms, 3×3×3 k-mesh, 4×4×4 k-mesh for the density and further k-points of its own for the field's response): 6.7 min on 16 vCPUs (Intel Xeon).", "Together these used 2.5 vCPU-hours."]}}